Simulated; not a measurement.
{"formula": "LiTaO3", "space_group": "Pnma", "property": "band gap under pressure", "method": {"name": "r²SCAN, from cells of slightly less and more volume with the shape and atoms relaxed, at 0 K", "program": "dft", "known_error": "In our tests of r²SCAN on nine mostly stiff crystals without moments, the gap's dE/d ln V was on average 1.0 eV from the measured one and its dE/dP 7 meV per GPa, though a soft crystal's error per GPa can be many times that."}, "notes": ["The slopes leave out spin–orbit coupling, which can change them.", "The remaining notes are on the crystal's structure and ground state.", "In a wide-gap oxide of Ti, V, Nb, Ta, Mo or W, the gap in r²SCAN is typically 0 to 15% below the measured edge of absorption, by our tests."], "structure": {"cell": {"a": 5.076, "b": 8.498, "c": 4.701}, "sites": [["Li", "4a", 0, 0, 0], ["Ta", "4c", 0.0565, 0.25, 0.4431], ["O", "4c", 0.3918, 0.25, 0.6924], ["O", "8d", 0.2022, 0.6023, 0.7068]], "relaxed_in": "r²SCAN", "starting_structure": "a calculated one from the Materials Project"}, "values": {"gap_slope_with_pressure_meV_per_GPa": 66.3, "gap_slope_with_log_volume_eV": -3.59, "least_direct_gap_slope_with_log_volume_eV": -3.59, "hydrostatic_bulk_modulus_GPa": 54.2}, "measured": ["Measured on LiTaO3 (R3c): bulk modulus 124.6 GPa (single crystal, 298 K, constant E, Reuss value from measured single-crystal elastic constants).", "Measured on LiTaO3 (trigonal, R3c): bulk modulus 126.36 GPa (298 K, Hill average of measured adiabatic single-crystal elastic constants)."], "ground_state": {"method": "r²SCAN", "program": "dft", "energy_above_hull_meV_per_atom": 111, "band_gap_eV": 3.18, "band_gap_with_spin_orbit_eV": 3.18, "magnetic_order": "none"}, "notes_on_the_results": {"notes": ["With 2% less and more volume (steps of 0.02 in ln V), and the shape and atoms relaxed, the pressure changes by +1.10 and −1.07 GPa, which is a bulk modulus of 54.2 GPa. Each 1% of volume changes a by 0.07%, b by 0.87% and c by 0.06%.", "The r²SCAN gap changes by +73 meV when squeezed and by −71 meV when stretched, so dE/d ln V is −3.59 eV and dE/dP is 66.3 meV per GPa.", "The gap stays direct, so the least direct gap has nearly the same slope.", "The remaining notes are on the crystal's structure and ground state.", "The crystal lies 111 meV per atom above another structure of this formula, a measured one (COD 2101846) in space group R3c."]}, "run_times": {"this_property": ["r²SCAN relaxation in a fixed cell, 6 runs (20 atoms, 192 k-points): from 8 s (2 steps) to 71 s (6 steps) on 16 vCPUs, summing to 3.9 min.", "r²SCAN single point with band energies, 3 runs (20 atoms, 48 k-points, bands at 54 k-points): 5 to 7 s each on 16 vCPUs, summing to 19 s.", "Together these used 68 vCPU-minutes."]}}